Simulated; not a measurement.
{"formula": "LaPtO3", "space_group": "Pbcm", "property": "phonon spectrum", "method": {"name": "harmonic phonons by finite displacements in r²SCAN", "program": "The DFT code for the forces and phonopy 4.13 for the interpolation, with our own scripts for the force constants and sums", "known_error": "In our tests of r²SCAN on magnetic insulators, mostly with a U, the highest optical frequency at Γ, without any longitudinal shift, was typically 1% from the measured one and at worst 35% (17 crystals), and the entropy, which lacks the spins' part, up to 22% too low (4)."}, "notes": ["The force constants are from frozen waves at 8 distinct wavevectors, on a superlattice that is at least 8 Å across. The softest waves were calculated again with more k-points.", "On a superlattice under 10 Å across the displacements may be off by 5% or more, since it has few of the long waves on which they rest.", "The sums over the modes are given whether or not the crystal survives to each temperature, and leave out anharmonicity, thermal expansion and the spins' part.", "An instability between the calculated wavevectors could be missed, as could a weak one to a uniform strain.", "The Debye temperature is that of a Debye spectrum with the same mean frequency, and can lie far from the usual one, which rests on the sound waves.", "The dispersion's lines are in the reciprocal axes of the conventional cell, and run from Γ up to the wave that doubles the primitive cell. A point with * is interpolated, which is least sure for the lowest branches, and can make a real mode imaginary. On a superlattice under 10 Å across, a low mode with * can be off by half or more, as one was in our test of HfVGe. Without the LO–TO splitting, its longitudinal modes may be too low at ζ = 0, and any interpolated point is less sure.", "Wavevectors q are in the reciprocal axes of the conventional cell.", "The values leave out spin–orbit coupling.", "The remaining notes are on the crystal's structure and ground state.", "With spin–orbit coupling a gap in r²SCAN is usually too narrow, so it needn't be nearer the real one than the gap without.", "r²SCAN can choose the wrong magnetic order, or give one to a crystal that really has none."], "caution": "Some of these results are doubtful; see the notes after them.", "values": {"has_imaginary_modes": false, "highest_frequency_cm-1": 674, "optical_frequencies_at_gamma_cm-1": [50, 59, 60, 65, 79, 90, 91, 103, 105, 108, 117, 117, 120, 120, 125, 131, 138, 148, 155, 162, 166, 167, 182, 198, 224, 251, 260, 268, 272, 278, 291, 309, 311, 317, 329, 330, 332, 365, 380, 386, 393, 401, 435, 446, 458, 519, 544, 561, 576, 607, 619, 644, 646, 668, 672, 673, 674], "frequencies_at_zone_boundary_cm-1": {"q = (0, 1/2, 0)": [27, 27, 32, 32, 54, 54, 71, 71, 84, 84, 103, 103, 117, 117, 120, 120, 127, 127, 136, 136, 158, 158, 161, 161, 179, 179, 205, 205, 256, 256, 270, 270, 282, 282, 308, 308, 317, 317, 354, 354, 355, 355, 389, 389, 421, 421, 454, 454, 529, 529, 571, 571, 613, 613, 645, 645, 669, 669, 674, 674], "q = (1/2, 0, 0)": [56, 59, 64, 78, 78, 85, 90, 99, 105, 106, 106, 108, 114, 118, 120, 120, 131, 140, 143, 144, 160, 166, 173, 174, 177, 184, 214, 231, 232, 270, 271, 276, 283, 298, 302, 312, 322, 341, 341, 353, 355, 373, 376, 414, 418, 426, 428, 446, 524, 537, 566, 576, 579, 603, 635, 643, 645, 655, 671, 672], "q = (0, 0, 1/2)": [66, 66, 72, 72, 85, 85, 90, 90, 94, 94, 95, 95, 108, 108, 112, 112, 137, 137, 137, 137, 157, 157, 164, 164, 251, 251, 252, 252, 262, 262, 274, 274, 321, 321, 323, 323, 353, 353, 354, 354, 375, 375, 382, 382, 389, 389, 402, 402, 555, 555, 569, 569, 635, 635, 639, 639, 647, 647, 648, 648], "q = (1/2, 1/2, 0)": [69, 69, 76, 76, 78, 78, 93, 93, 104, 104, 107, 107, 113, 113, 115, 115, 140, 140, 143, 143, 163, 163, 172, 172, 189, 189, 203, 203, 265, 265, 271, 271, 291, 291, 308, 308, 325, 325, 348, 348, 373, 373, 386, 386, 423, 423, 441, 441, 530, 530, 572, 572, 589, 589, 644, 644, 647, 647, 671, 671], "q = (0, 1/2, 1/2)": [69, 69, 69, 69, 87, 87, 87, 87, 94, 94, 94, 94, 110, 110, 110, 110, 137, 137, 137, 137, 160, 160, 160, 160, 251, 251, 251, 251, 267, 267, 267, 267, 322, 322, 322, 322, 352, 352, 352, 352, 382, 382, 382, 382, 394, 394, 394, 394, 562, 562, 562, 562, 638, 638, 638, 638, 648, 648, 648, 648], "q = (1/2, 0, 1/2)": [70, 70, 72, 72, 84, 84, 96, 96, 100, 100, 106, 106, 120, 120, 128, 128, 134, 134, 138, 138, 171, 171, 172, 172, 219, 219, 246, 246, 272, 272, 275, 275, 330, 330, 339, 339, 343, 343, 370, 370, 370, 370, 377, 377, 402, 402, 412, 412, 551, 551, 567, 567, 604, 604, 616, 616, 648, 648, 649, 649], "q = (1/2, 1/2, 1/2)": [75, 75, 75, 75, 84, 84, 84, 84, 105, 105, 105, 105, 125, 125, 125, 125, 135, 135, 135, 135, 171, 171, 171, 171, 232, 232, 232, 232, 273, 273, 273, 273, 336, 336, 336, 336, 354, 354, 354, 354, 375, 375, 375, 375, 408, 408, 408, 408, 558, 558, 558, 558, 611, 611, 611, 611, 648, 648, 648, 648]}, "dispersion_cm-1": {"(ζ, 0, 0)": {"ζ = 0": [0, 0, 0, 50, 59, 60, 65, 79, 90, 91, 103, 105, 108, 117, 117, 120, 120, 125, 131, 138, 148, 155, 162, 166, 167, 182, 198, 224, 251, 260, 268, 272, 278, 291, 309, 311, 317, 329, 330, 332, 365, 380, 386, 393, 401, 435, 446, 458, 519, 544, 561, 576, 607, 619, 644, 646, 668, 671, 673, 674], "ζ = 1/4*": [39, 47, 57, 69, 72, 76, 77, 87, 98, 103, 104, 113, 115, 116, 119, 123, 124, 132, 139, 144, 151, 156, 158, 167, 173, 185, 206, 235, 241, 264, 269, 270, 282, 294, 307, 319, 321, 335, 336, 338, 360, 375, 383, 401, 411, 434, 438, 451, 521, 540, 564, 576, 592, 610, 643, 645, 652, 662, 671, 672], "ζ = 1/2": [56, 59, 64, 78, 78, 85, 90, 99, 105, 106, 106, 108, 114, 118, 120, 120, 131, 140, 143, 144, 160, 166, 173, 174, 177, 184, 214, 231, 232, 270, 271, 276, 283, 298, 302, 312, 322, 341, 341, 353, 355, 373, 376, 414, 418, 426, 428, 446, 524, 537, 566, 576, 579, 603, 635, 643, 645, 655, 671, 672]}, "(0, ζ, 0)": {"ζ = 0": [0, 0, 0, 50, 59, 60, 65, 79, 90, 91, 103, 105, 108, 117, 117, 120, 120, 125, 131, 138, 148, 155, 162, 166, 167, 182, 198, 224, 251, 260, 268, 272, 278, 291, 309, 311, 317, 329, 330, 332, 365, 380, 386, 393, 401, 435, 446, 458, 519, 544, 561, 576, 607, 619, 644, 646, 668, 671, 673, 674], "ζ = 1/4*": [13, 16, 27, 41, 48, 65, 73, 76, 77, 92, 102, 103, 115, 117, 117, 120, 124, 127, 133, 138, 156, 157, 160, 165, 166, 189, 192, 220, 252, 259, 268, 272, 279, 288, 309, 310, 317, 321, 338, 344, 362, 372, 387, 391, 409, 430, 449, 457, 522, 539, 565, 575, 609, 617, 644, 646, 668, 671, 673, 674], "ζ = 1/2": [27, 27, 32, 32, 54, 54, 71, 71, 84, 84, 103, 103, 117, 117, 120, 120, 127, 127, 136, 136, 158, 158, 161, 161, 179, 179, 205, 205, 256, 256, 270, 270, 282, 282, 308, 308, 317, 317, 354, 354, 355, 355, 389, 389, 421, 421, 454, 454, 529, 529, 571, 571, 613, 613, 645, 645, 669, 669, 674, 674]}, "(0, 0, ζ)": {"ζ = 0": [0, 0, 0, 50, 59, 60, 65, 79, 90, 91, 103, 105, 108, 117, 117, 120, 120, 125, 131, 138, 148, 155, 162, 166, 167, 182, 198, 224, 251, 260, 268, 272, 278, 291, 309, 311, 317, 329, 330, 332, 365, 380, 386, 393, 401, 435, 446, 458, 519, 544, 561, 576, 607, 619, 644, 646, 668, 671, 673, 674], "ζ = 1/4*": [32, 36, 63, 66, 69, 77, 78, 89, 92, 97, 100, 107, 110, 111, 112, 119, 121, 128, 129, 145, 155, 164, 165, 167, 206, 231, 231, 251, 259, 261, 264, 281, 296, 302, 315, 316, 319, 320, 347, 349, 362, 372, 374, 395, 402, 425, 425, 428, 537, 542, 562, 577, 616, 625, 643, 644, 660, 661, 662, 666], "ζ = 1/2": [66, 66, 72, 72, 85, 85, 90, 90, 94, 94, 95, 95, 108, 108, 112, 112, 137, 137, 137, 137, 157, 157, 164, 164, 251, 251, 252, 252, 262, 262, 274, 274, 321, 321, 323, 323, 353, 353, 354, 354, 375, 375, 382, 382, 389, 389, 402, 402, 555, 555, 569, 569, 635, 635, 639, 639, 647, 647, 648, 648]}}, "density_of_states": {"bin_width_cm-1": 40, "percent_of_modes": [1, 7, 17, 10, 6, 4, 8, 5, 8, 7, 6, 1, 0, 3, 4, 4, 9]}, "mean_frequency_cm-1": 296, "mean_frequency_by_element_cm-1": {"La": 119, "Pt": 153, "O": 403}, "debye_temperature_of_the_mean_frequency_K": 568, "widest_gap_cm-1": 61, "branch_groups": [{"branches": 48, "range_cm-1": [0, 458], "kinetic_energy_percent": {"O": 51, "La": 25, "Pt": 24}}, {"branches": 12, "range_cm-1": [519, 674], "kinetic_energy_percent": {"O": 95}}], "zero_point_energy_meV_per_atom": 55.0, "vibrational_free_energy_meV_per_atom": {"50 K": 55, "100 K": 52, "200 K": 39, "298 K": 17, "600 K": -87, "1000 K": -282}, "vibrational_entropy_J_per_K_mol_atoms": {"50 K": 2.5, "100 K": 7.7, "200 K": 17.3, "298 K": 24.8, "600 K": 40.4, "1000 K": 52.6}, "isochoric_heat_capacity_J_per_K_mol_atoms": {"50 K": 5.0, "100 K": 10.5, "200 K": 17.1, "298 K": 20.4, "600 K": 23.6, "1000 K": 24.4}, "isochoric_specific_heat_at_298_K_J_per_g_K": 0.267, "mean_on_site_force_constant_N_per_m": {"La": 133, "Pt": 452, "O": 178}, "rms_displacement_along_one_axis_at_298_K_Å": {"La": 0.078, "Pt": 0.068, "O": 0.091}, "rms_displacement_along_one_axis_at_0_K_Å": {"La": 0.034, "Pt": 0.029, "O": 0.058}, "rms_displacement_by_axis_at_298_K_Å": {"La": {"a": 0.076, "b": 0.082, "c": 0.076}, "Pt": {"a": 0.076, "b": 0.067, "c": 0.061}, "O": {"a": 0.1, "b": 0.092, "c": 0.08}}}, "structure": {"cell": {"a": 4.054, "b": 13.08, "c": 5.649}, "sites": [["La", "4d", 0.2364, 0.0814, 0.25], ["Pt", "4d", 0.4324, 0.8314, 0.25], ["O", "4c", 0.3603, 0.25, 0], ["O", "8e", 0.2441, 0.5791, 0.5085]], "relaxed_in": "r²SCAN", "starting_structure": "a calculated one from the Alexandria database"}, "ground_state": {"method": "r²SCAN", "program": "dft", "energy_above_hull_meV_per_atom": 54, "magnetic_order": "antiferromagnetic"}, "notes_on_the_results": {"notes": ["With so small a gap the electrons are smeared by 0.15 eV, as a metal's are, which can put some of them across it.", "The band gap in r²SCAN is too small for Born charges, so the LO–TO splitting is left out near Γ, and the top of each band of modes may be too low. So may the highest frequency, and any gap between the bands may be too wide or not be real.", "The zone's boundary is listed only where a wave doubles the cell. The softest mode there has 49% of its kinetic energy on Pt, 39% on La and 12% on O, and moves the atoms mostly along a.", "The forces are those of its calculated antiferromagnetic order at 0 K.", "The remaining notes are on the crystal's structure and ground state.", "Without a U, the gap in r²SCAN of a compound with moments on an open d shell can be several times too narrow.", "The moments vanish in a run with spin–orbit coupling, so the magnetic order that is given may exist only without it."]}, "run_times": {"this_property": ["r²SCAN single point, 88 runs (spin-polarised): from 42 s (20 atoms, 192 k-points) to 5.2 min (40 atoms, 256 k-points) on 16 vCPUs (AMD EPYC), summing to 3.0 h.", "phonopy, phonon spectrum and thermal properties from given force constants (20 atoms): 3 s on 4 vCPUs (AMD EPYC).", "phonopy, phonon density of states from given force constants (20 atoms): 3 s on 4 vCPUs (AMD EPYC).", "phonopy, phonon dispersion from given force constants (20 atoms): 2 s on 4 vCPUs (AMD EPYC).", "Together these used 48 vCPU-hours."]}}